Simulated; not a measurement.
{"formula": "RbRhVCl6", "space_group": "P312", "property": "refractive index and optical absorption", "method": {"name": "r²SCAN+U+rVV10 by independent particles, moved to HSE06's gap, without excitons, local fields, phonons or spin–orbit coupling", "program": "dft", "known_error": "We have no test on magnets, and in our tests on 54 other crystals with direct gaps over 1.2 eV, it missed the refractive index measured below the gap by 3% on average."}, "notes": ["In a magnet one shift for all transitions is crude, and those within an ion's own shell, which colour many such crystals, are missing.", "HSE06 can hold up moments and open a false gap in a compound that is really a metal, as many with one d electron or a mixed valence are.", "The onsets share the error of HSE06's gap. In our tests on 44 magnetic insulators of 3d metals, HSE06 missed the measured gap, mostly an edge of absorption, by 0.7 eV on average, and was usually too wide.", "Coordinates of k are in the reciprocal axes of the conventional cell.", "The remaining notes are on the crystal's structure and ground state.", "In our tests on five chlorides and bromides, the gap in r²SCAN with a U was up to 1.5 eV too narrow.", "r²SCAN+U+rVV10 can choose the wrong magnetic order, or give one to a crystal that really has none."], "caution": "The crystal's structure or ground state is in some doubt; see the notes after the results.", "values": {"refractive_index_at_long_wavelengths": 1.92, "electronic_permittivity": 3.68, "refractive_index_at_589_nm": 2.52, "refractive_index_at_589_nm_by_polarisation": {"across c": 2.82, "along c": 1.86}, "birefringence_at_long_wavelengths": 0.137, "birefringence_at_589_nm": 0.962, "abbe_number": null, "onset_of_direct_absorption_at_1_per_μm_eV": 2.01, "onset_above_band_gap_eV": 0.03, "onset_of_direct_absorption_at_10_per_μm_eV": 2.05, "direct_absorption_at_589_nm_per_μm": 17, "efficiency_of_an_ideal_solar_cell_0.5_μm_thick_by_direct_absorption_percent": 9.9}, "structure": {"cell": {"a": 6.218, "c": 7.369}, "sites": [["Rb", "1a", 0, 0, 0], ["Rh", "1d", "1/3", "2/3", 0.5], ["V", "1f", "2/3", "1/3", 0.5], ["Cl", "6l", 0.0147, 0.366, 0.3162]], "relaxed_in": "r²SCAN+U+rVV10 (U = 1 eV on V)", "starting_structure": "a calculated one from the Alexandria database"}, "ground_state": {"method": "r²SCAN+U+rVV10", "program": "dft", "energy_above_hull_meV_per_atom": 44, "magnetic_order": "ferromagnetic", "kind_of_order_is_decided_in_this_method": false}, "notes_on_the_results": {"notes": ["Every transition is moved up by 0.90 eV, which makes the least direct gap 2.01 eV, as in HSE06. The band gap in HSE06 is 1.98 eV, and without phonons nothing is absorbed between the two.", "The transition across r²SCAN+U+rVV10's least direct gap, at a point near k = (0.24, 0.19, 0.33), is weak: its Kane energy 2|p|²/m is 0.02 eV, as a mean over polarisations (0.03 across c and 0.01 along c). No transition at that point up to 3.0 eV higher has a mean Kane energy of 1 eV. But absorption is strong just above that gap, so the transition across the least direct gap doesn't describe the edge.", "The polarisations' onsets lie close together: their spread, from where one reaches 1 per μm to where all do, is 0.01 eV.", "Up to 9 eV, the mean ε₂, smoothed by 0.1 eV, has 7 peaks, of which the lowest in energy and the most prominent are 3.1 at 2.1 eV, 3.0 at 4.6 eV, 4.7 at 5.2 eV and 5.2 at 6.5 eV.", "Light of 589 nm lies above the direct gap, so the index there is the real part of a complex one, which we haven't tested and which can change fast with the wavelength. The mean index doesn't rise from 656 nm to 486, where it is 2.22 and 1.76, so it has no Abbe number.", "Sunlight (AM1.5G) offers 14.9 mA/cm² above the band gap of 1.98 eV, of which a film 500 nm thick on a mirror, with no reflection at its front, absorbs 6.5. With only the radiative loss of a perfect absorber with that gap, a film's efficiency would be 9.9%.", "The remaining notes are on the crystal's structure and ground state.", "The magnetic order is undecided, since the lowest states are too close to rank with confidence."]}, "run_times": {"this_property": ["HSE06 single point with band energies (9 atoms, 48 k-points, bands at 3 k-points, spin-polarised): 51 s on 16 vCPUs (Intel Xeon).", "r²SCAN+U+rVV10 single point with independent-particle optics (9 atoms, 192 k-points, 97 bands, k·p interpolation between the k-points, spin-polarised): 2.4 min on 4 vCPUs (Intel Xeon).", "r²SCAN+U+rVV10 single point with independent-particle optics (9 atoms, 192 k-points, 1 k-point for the optics, 25 empty bands, spin-polarised): 48 s on 16 vCPUs (Intel Xeon).", "Together these used 36 vCPU-minutes."]}}